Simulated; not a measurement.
{"formula": "GaAlO3", "space_group": "Pna2_1", "property": "Seebeck coefficient against doping and temperature", "of": {"carriers": "holes"}, "method": {"name": "Boltzmann equation at a constant relaxation time, on HSE06's bands with spin–orbit coupling, as our own script fitted them to its levels and r²SCAN's", "program": "The DFT code and BoltzTraP2 26.3.1", "known_error": "In our only tests with gaps over 1 eV in r²SCAN, on three oxides and TiCoSb, whose gaps reach 2.2 eV, it fell short of all 14 measured coefficients, typically by a third. Our checks add no k-points between the lines that a note describes, so a value can occasionally be off by several times what they show, above all where many bands cross near an edge, as in a supercell."}, "notes": ["Each mass is that of one parabolic band with as many holes and the same conductivity or Seebeck coefficient.", "The values without an axis are for grains of all orientations side by side.", "While one sign of carrier conducts, the coefficient depends on how the relaxation time changes with energy, and not on its length. The second set of values has scattering in proportion to the density of states, which in doped crystals missed measurements by more, nearly always falling short, and sometimes had the wrong sign.", "Doping only moves the Fermi level in the static crystal's bands, which is crude at 10²¹ per cm³. Phonon drag and polarons are left out, and whether the crystal can be so doped or so heated isn't calculated.", "The remaining notes are on the crystal's structure and ground state.", "The gap in r²SCAN is typically 20 to 30% too narrow, by our tests."], "caution": "Some of these results are doubtful; see the notes after them.", "structure": {"cell": {"a": 4.94, "b": 8.513, "c": 9.063}, "sites": [["Ga", "4a", 0.1811, 0.1495, 0], ["Ga", "4a", 0.1848, 0.8421, 0.1862], ["Al", "4a", 0.1787, 0.4659, 0.2016], ["Al", "4a", 0.1888, 0.1576, 0.4093], ["O", "4a", 0.0175, 0.6793, 0.0592], ["O", "4a", 0.0301, 0.3359, 0.0597], ["O", "4a", 0.0372, 0.0126, 0.5605], ["O", "4a", 0.1491, 0.8308, 0.8223], ["O", "4a", 0.1511, 0.5073, 0.7909], ["O", "4a", 0.1685, 0.155, 0.7954]], "relaxed_in": "r²SCAN", "starting_structure": "a calculated one from the Materials Project"}, "values": {"net_doping_per_cm3": [1e+18, 1e+19, 1e+20, 1e+21], "seebeck_coefficient_microvolt_per_K": {"300 K": [780, 582, 384, 185], "600 K": [828, 629, 431, 232], "900 K": [858, 660, 462, 263]}, "seebeck_coefficient_with_scattering_by_density_of_states_microvolt_per_K": {"300 K": [756, 557, 360, 164], "600 K": [820, 622, 424, 226], "900 K": [866, 668, 469, 273]}, "seebeck_coefficient_by_axis_microvolt_per_K": {"a": {"300 K": [773, 575, 376, 175], "600 K": [815, 617, 418, 218], "900 K": [847, 649, 450, 251]}, "b": {"300 K": [850, 652, 454, 259], "600 K": [898, 699, 501, 300], "900 K": [906, 707, 509, 308]}, "c": {"300 K": [773, 574, 376, 176], "600 K": [812, 614, 415, 214], "900 K": [843, 645, 446, 247]}}, "conductivity_over_relaxation_time_1e18_per_ohm_m_s": {"300 K": [0.0037, 0.037, 0.37, 3.4], "600 K": [0.0024, 0.024, 0.24, 2.3], "900 K": [0.0018, 0.018, 0.18, 1.7]}, "conductivity_over_relaxation_time_by_axis_1e18_per_ohm_m_s": {"a": {"300 K": [0.0025, 0.025, 0.25, 2.3], "600 K": [0.0015, 0.015, 0.15, 1.4], "900 K": [0.0011, 0.011, 0.11, 1.0]}, "b": {"300 K": [0.0011, 0.011, 0.11, 1.1], "600 K": [0.0013, 0.013, 0.13, 1.3], "900 K": [0.0013, 0.013, 0.13, 1.3]}, "c": {"300 K": [0.0075, 0.075, 0.74, 6.8], "600 K": [0.0045, 0.045, 0.45, 4.1], "900 K": [0.0031, 0.031, 0.31, 2.9]}}, "fermi_level_below_the_valence_band_top_eV": {"300 K": [-0.18, -0.12, -0.06, 0.0], "600 K": [-0.42, -0.3, -0.18, -0.05], "900 K": [-0.66, -0.48, -0.3, -0.12]}, "conductivity_mass_in_electron_masses": {"300 K": [7.6, 7.6, 7.7, 8.2], "600 K": [12, 12, 12, 12], "900 K": [15, 15, 15, 16]}, "seebeck_mass_in_electron_masses": {"300 K": [9.2, 9.2, 9.1, 8.4], "600 K": [6.7, 6.7, 6.6, 6.3], "900 K": [5.6, 5.6, 5.6, 5.4]}, "highest_power_factor_over_relaxation_time_1e10_W_per_m_K2_s": {"300 K": 12, "600 K": 12, "900 K": 12}, "doping_at_that_power_factor_per_cm3": {"300 K": 1e+21, "600 K": 1e+21, "900 K": 1e+21}, "seebeck_coefficient_at_that_power_factor_microvolt_per_K": {"300 K": 188, "600 K": 232, "900 K": 263}, "gap_of_these_bands_eV": 5.28}, "ground_state": {"method": "r²SCAN", "program": "dft", "energy_above_hull_meV_per_atom": 30, "magnetic_order": "none"}, "notes_on_the_results": {"notes": ["The holes are so heavy that they may hop rather than move in bands, which the calculation assumes.", "The bands are r²SCAN's, corrected by a fit to HSE06's own levels at 38 k-points. Near the edges the fit misses a point that is left out of it by about 3 meV, on average.", "The bands have a gap of 5.28 eV, against a gap of 4.17 eV in r²SCAN with spin–orbit coupling.", "Within 0.3 eV of their top, the valence bands have maxima at Γ (one valley, shared by 2 bands), at the zone-boundary point k = (0, 0, 0.5) (one valley, 0.07 eV lower), at the zone-boundary point k = (0, 0, 0.5) (one valley, 0.13 eV lower), at the zone-boundary point k = (0.5, 0, 0) (one valley, 0.15 eV lower) and further off at other points. Here k is in the reciprocal axes of the conventional cell. Valleys with a barrier of under 15 meV between them count as one. Where two bands cross, the interpolation can make the crossing look like a valley.", "The sums count the calculated bands' states within 1.2 eV of the band edges, with BoltzTraP2's limit on the Fermi function's argument (fd._FD_XMAX) set to 60. For the second set, our script finds the mean squared velocity at each energy in bins of 0.005 meV, on up to eight randomly shifted k-meshes.", "BoltzTraP2 interpolated the bands from 295 k-points that symmetry leaves distinct, and misses further points near the edges by about 1 meV. The crystal's lattice planes lie up to 9.1 Å apart, so each k-point near a band edge was put on a line of 12 across the zone, at right angles to those planes. As a check, the sums were repeated with lines of half as many, and with a Fourier series that is smoother from one line to the next, each time with other random shifts. That changes the given tables of Seebeck coefficients and conductivities by 5% or less, with a coefficient's size taken as at least 86 μV/K and at most 500.", "The highest power factor is sought among the dopings of 10¹⁷ to 10²¹ per cm³ that give the coefficient the carriers' own sign, and leave the Fermi level within 0.5 eV of the gap. At 600 and 900 K it is still rising at one of those limits."]}, "run_times": {"this_property": ["r²SCAN+SOC single point with band energies, 5 runs (40 atoms, 24 k-points): from 34 s (bands at 8 k-points) to 1.9 min (bands at 56 k-points) on 16 vCPUs, summing to 4.8 min.", "Gaussian-process model of a hybrid's correction to the bands, 3 runs: 1 to 2 s each on 4 vCPUs (Intel Xeon), summing to 4 s.", "HSE06+SOC single point with band energies, 5 runs (40 atoms, 12 k-points, bands at 6 k-points, light settings): 2.6 to 4.1 min each on 32 vCPUs (AMD EPYC), summing to 18 min.", "r²SCAN+SOC single point with band energies, 4 runs (40 atoms, 24 k-points): from 3.6 min to 4.8 min (both of those: bands at 52 k-points) on 16 vCPUs (Intel Xeon), summing to 16 min.", "BoltzTraP2, band interpolation and Boltzmann transport, 3 runs (40 atoms, 40 bands): from 36 s (295 irreducible k-points) to 46 s (200 irreducible k-points) on 4 vCPUs (AMD EPYC), summing to 2.0 min.", "BoltzTraP2, band interpolation and search for valleys (40 atoms, 40 bands, 92 irreducible k-points): 3 s on 4 vCPUs (AMD EPYC).", "Together these used 15 vCPU-hours."]}}